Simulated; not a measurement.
{"formula": "SrCaZnSn", "space_group": "F-43m", "property": "Bader charges", "method": {"name": "r²SCAN, with Bader's analysis of the density", "program": "our DFT code", "known_error": "In our tests on over 100 crystals, our DFT code's and VASP's mean charges of an element differed by 0.01 e in the median, and by about 0.3 e at most, in perchlorates, where our DFT code's match a calculation with all the electrons."}, "notes": ["A Bader charge is not an oxidation state: in a salt it's usually smaller, and in an alloy it also counts how the atoms share the space.", "Our own script averages the atoms' charges, and gives any maximum of the density on a bond between two like atoms of a non-metal or metalloid to those atoms.", "Electrons between the atoms, as in an electride, count as an atom's unless the density has a maximum there.", "The values leave out spin–orbit coupling."], "caution": "The crystal's structure or ground state is in some doubt; see the notes after the results.", "structure": {"cell": {"a": 7.749}, "sites": [["Sr", "4a", 0, 0, 0], ["Ca", "4b", 0.5, 0.5, 0.5], ["Zn", "4c", 0.25, 0.25, 0.25], ["Sn", "4d", 0.75, 0.75, 0.75]], "relaxed_in": "r²SCAN", "starting_structure": "a calculated one from the Alexandria database"}, "values": {"mean_charges_e": {"Sr": 1.29, "Ca": 1.34, "Zn": -0.74, "Sn": -1.89}, "mean_basin_volumes_Å3": {"Sr": 20.6, "Ca": 16.2, "Zn": 31.6, "Sn": 48.0}}, "ground_state": {"method": "r²SCAN", "program": "our DFT code", "energy_above_hull_meV_per_atom": 119, "magnetic_order": "none"}, "notes_on_the_results": {"notes": ["The remaining notes are on the crystal's structure and ground state.", "The ground state's bands, in r²SCAN, touch or overlap only slightly, and that functional can close a real gap."]}, "run_times": {"this_property": ["Our DFT code, r²SCAN single point with Bader charges (4 atoms, 12×12×12 k-mesh): 14 s on 4 vCPUs (AMD EPYC)."]}}